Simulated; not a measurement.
{"formula": "Sc6Fe2Pd", "space_group": "Immm", "property": "Bader charges", "method": {"name": "r²SCAN, with Bader's analysis of the density", "program": "our DFT code", "known_error": "In our tests on over 100 crystals, our DFT code's and VASP's mean charges of an element differed by 0.01 e in the median, and by about 0.3 e at most, in perchlorates, where our DFT code's match a calculation with all the electrons."}, "notes": ["Sites are numbered by element in the order of the structure's list, and are given only where an element's atoms differ by 0.05 e or more.", "A Bader charge is not an oxidation state: in a salt it's usually smaller, and in an alloy it also counts how the atoms share the space.", "Our own script averages the atoms' charges, and gives any maximum of the density on a bond between two like atoms of a non-metal or metalloid to those atoms.", "Electrons between the atoms, as in an electride, count as an atom's unless the density has a maximum there.", "The remaining notes are on the crystal's structure and ground state.", "r²SCAN puts the magnetic metals Cr, Fe and Co too low in energy beside many of their compounds, so one that has been made can seem unstable, most of all where that element is among its competing phases.", "r²SCAN can give a metal moments that are too large, or that the real one lacks, and can choose the wrong order."], "structure": {"cell": {"a": 9.066, "b": 8.598, "c": 9.121}, "sites": [["Sc", "8l", 0, 0.3055, 0.251], ["Sc", "8m", 0.2012, 0, 0.1823], ["Sc", "8n", 0.2664, 0.3173, 0], ["Fe", "4g", 0, 0.1324, 0], ["Fe", "4i", 0, 0, 0.3842], ["Pd", "2b", 0, 0.5, 0.5], ["Pd", "2d", 0.5, 0, 0.5]], "relaxed_in": "r²SCAN", "starting_structure": "a calculated one from the Alexandria database"}, "values": {"mean_charges_e": {"Sc": 1.13, "Fe": -2.02, "Pd": -2.74}, "charges_of_unlike_sites_e": {"Sc1": 1.0, "Sc2": 1.17, "Sc3": 1.22, "Fe1": -1.87, "Fe2": -2.16, "Pd1": -2.78, "Pd2": -2.69}, "mean_basin_volumes_Å3": {"Sc": 14.9, "Fe": 25.9, "Pd": 36.3}}, "ground_state": {"method": "r²SCAN", "program": "our DFT code", "energy_above_hull_meV_per_atom": 84, "magnetic_order": "antiferromagnetic"}, "notes_on_the_results": {"notes": ["The remaining notes are on the crystal's structure and ground state.", "Against the structure on which the magnetic orders were first compared, the lowest one's relaxation shifts atoms by up to 0.05 Å."]}, "run_times": {"this_property": ["Our DFT code, r²SCAN single point with Bader charges (36 atoms, 128 k-points, spin-polarised): 5.7 min on 16 vCPUs (AMD EPYC)."]}}